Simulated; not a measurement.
{"formula": "Zr2Au3Al", "space_group": "Fmmm", "property": "Bader charges", "method": {"name": "r²SCAN, with Bader's analysis of the density", "program": "our DFT code", "known_error": "In our tests on over 100 crystals, our DFT code's and VASP's mean charges of an element differed by 0.01 e in the median, and by about 0.3 e at most, in perchlorates, where our DFT code's match a calculation with all the electrons."}, "notes": ["Sites are numbered by element in the order of the structure's list, and are given only where an element's atoms differ by 0.05 e or more.", "A Bader charge is not an oxidation state: in a salt it's usually smaller, and in an alloy it also counts how the atoms share the space.", "Our own script averages the atoms' charges, and gives any maximum of the density on a bond between two like atoms of a non-metal or metalloid to those atoms.", "Electrons between the atoms, as in an electride, count as an atom's unless the density has a maximum there.", "The values leave out spin–orbit coupling."], "values": {"mean_charges_e": {"Zr": 1.45, "Au": -1.42, "Al": 1.37}, "charges_of_unlike_sites_e": {"Au1": -1.66, "Au2": -1.31}, "mean_basin_volumes_Å3": {"Zr": 14.6, "Au": 23.7, "Al": 9.3}}, "structure": {"cell": {"a": 5.893, "b": 9.276, "c": 16.044}, "sites": [["Zr", "8f", 0.25, 0.25, 0.25], ["Zr", "8g", 0.2451, 0, 0], ["Au", "8i", 0, 0, 0.1708], ["Au", "16m", 0, 0.2389, 0.4138], ["Al", "8i", 0, 0, 0.3325]], "relaxed_in": "r²SCAN", "starting_structure": "a calculated one from the Alexandria database"}, "ground_state": {"method": "r²SCAN", "program": "our DFT code", "energy_above_hull_meV_per_atom": 35, "magnetic_order": "none"}, "run_times": {"this_property": ["Our DFT code, r²SCAN single point with Bader charges (12 atoms, 405 k-points): 32 s on 4 vCPUs (AMD EPYC)."]}}